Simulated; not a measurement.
{"formula": "CoSb2", "space_group": "Pnnm", "property": "Seebeck coefficient against doping and temperature", "of": {"carriers": "electrons"}, "method": {"name": "Boltzmann equation at a constant relaxation time, on r²SCAN's bands with spin–orbit coupling", "program": "The DFT code and BoltzTraP2 26.3.1", "known_error": "In our tests on six undoped semimetals at 300 K, it had the wrong sign in four, and missed the measured coefficients by 9 to 177 μV/K. In later tests with the DFT code on ScAs and WSi₂, whose bands overlap by over 1 eV, it had the right signs, and missed their small coefficients by up to 7 μV/K. Our only test on a doped crystal whose bands overlap by over 0.1 eV in r²SCAN was Cu₃SbSe₄, which is really a semiconductor, and there it missed measured coefficients by up to 340 μV/K."}, "notes": ["Each mass is that of one parabolic band with as many electrons and the same conductivity or Seebeck coefficient. Those are of the electrons alone, and count the undoped crystal's own among them.", "The values without an axis are for grains of all orientations side by side.", "While one sign of carrier conducts, the coefficient depends on how the relaxation time changes with energy, and not on its length. The second set of values has scattering in proportion to the density of states, which in doped crystals missed measurements by more, nearly always falling short, and sometimes had the wrong sign. Among undoped semimetals it had the measured sign in CoSi, NbP, NbAs, TaAs and ScAs, but on r²SCAN's bands not in Fe₂VAl.", "Doping only moves the Fermi level in the static crystal's bands, which is crude at 10²¹ per cm³. Phonon drag and polarons are left out, and whether the crystal can be so doped or so heated isn't calculated.", "The remaining notes are on the crystal's structure and ground state.", "A real form can lie above another if it is made at high pressure or temperature. DFT can also misrank two forms, as r²SCAN puts rutile above anatase, and hcp Co above bcc.", "r²SCAN puts the magnetic metals Cr, Fe and Co too low in energy beside many of their compounds, so one that has been made can seem unstable, most of all where that element is among its competing phases."], "caution": "Some of these results are doubtful; see the notes after them.", "values": {"seebeck_coefficient_microvolt_per_K": null}, "structure": {"cell": {"a": 5.575, "b": 6.386, "c": 3.391}, "sites": [["Co", "2a", 0, 0, 0], ["Sb", "4g", 0.2006, 0.3581, 0]], "relaxed_in": "r²SCAN", "starting_structure": "a calculated one from the Materials Project"}, "ground_state": {"method": "r²SCAN", "program": "dft", "energy_above_hull_meV_per_atom": 46, "magnetic_order": "none"}, "notes_on_the_results": {"notes": ["The interpolation misses further points by about 20 meV, which is more than our check allows. So the figures are only a guide, and aren't counted as this crystal's values.", "The undoped crystal's own electrons and holes change the coefficient by 10 μV/K or more up to 10²¹ per cm³ at 300 K, up to 10²¹ at 600 K and up to 10²¹ at 900 K, and the second set's often at heavier doping and lower temperature too. Those values hang on the overlap, and on giving electrons and holes the same relaxation time. HSE06 gives these bands no gap.", "The bands have an overlap of 2.98 eV, against an overlap of 3.03 eV without spin–orbit coupling. A narrow gap or an overlap can change much with the method, and these results with it.", "Within 0.3 eV of their bottom, the conduction bands have minima at the zone-boundary point k = (0.5, 0, 0.5) (one valley), at the zone-boundary point k = (0, 0.5, 0.5) (one valley, 0.02 eV higher), at a point near k = (0.24, 0.5, 0.5) (2 valleys, 0.02 eV higher), at the zone-boundary point k = (0, 0, 0.5) (one valley, 0.03 eV higher) and further off at other points. Here k is in the reciprocal axes of the conventional cell. Valleys with a barrier of under 15 meV between them count as one.", "BoltzTraP2 interpolated the bands from 841 k-points that symmetry leaves distinct, and misses further points in and around the overlap by about 20 meV.", "If the real crystal has a gap, even HSE06 may leave it too narrow or closed, since the structure was relaxed without one, which can move the bonds that set it.", "The undoped values hang on the overlap, and the coefficient above all on the assumption that electrons and holes have the same relaxation time.", "The highest power factor is sought among the dopings of 10¹⁷ to 10²¹ per cm³ that give the coefficient the carriers' own sign, and leave the Fermi level within 0.5 eV of the overlap. At 300, 600 and 900 K it is still rising at one of those limits. At 300, 600 and 900 K its coefficient is under 100 μV/K in size, so the carriers' own conduction of heat would leave a poor thermoelectric.", "The remaining notes are on the crystal's structure and ground state.", "Another structure of this formula, one from the Materials Project in space group P2_1/c, lies 10 meV per atom below the crystal."]}, "run_times": {"this_property": ["r²SCAN+SOC single point with band energies, 4 runs (6 atoms, 450 k-points): from 12 s (bands at 69 k-points) to 45 s (bands at 266 k-points) on 16 vCPUs (AMD EPYC), summing to 2.2 min.", "BoltzTraP2, band interpolation and Boltzmann transport (6 atoms, 17 bands, 841 irreducible k-points): 60 s on 4 vCPUs (AMD EPYC).", "BoltzTraP2, band interpolation and search for valleys (6 atoms, 17 bands, 841 irreducible k-points): 43 s on 4 vCPUs (AMD EPYC).", "Together these used 43 vCPU-minutes."]}}